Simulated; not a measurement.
{"formula": "PrAlO3", "space_group": "R-3c", "property": "relaxed structure and ground state", "method": {"name": "PBEsol", "program": "our DFT code", "in_general": "The crystal is relaxed with density functional theory in our DFT code, a plane-wave PAW code, using PBEsol, a GGA functional, with spin. DFT starts from a learned potential's guess (PET-MAD or PET-OMat) where that lies near the starting structure, and from the starting structure too where the guess goes far. A few collinear magnetic orders are tried wherever a moment survives, and the relaxation keeps the starting symmetry unless such an order lowers it. All this is at 0 K, for perfectly ordered crystals, without zero-point energy, spin–orbit coupling, a Hubbard U or long-range dispersion forces.", "caveats": ["Holding 4f in the core can leave false steps in formation energy against La and Lu, which keep it in the valence. We haven't measured them in PBEsol. A frozen 4f shell overstates the lanthanides' contraction. In our r²SCAN tests against measured cells, insulators' volumes were typically 2% too large with Pr or Nd and 1 to 2% too small with Dy to Tm, against 0.5% too large with Y, La or Lu.", "Our PAW files hold the 4f electrons of Pr in the core, as those of a trivalent ion, so its 4f moments and levels are left out unless a method treats that shell by name."]}, "notes": ["Pr is calculated as trivalent, with its 4f electrons held in the core, so their moment and levels are left out. Its PAW file is pslibrary's, regenerated by Quantum ESPRESSO 7.5's atomic code with an added f projector that was set by agreement with VASP.", "Holding 4f in the core can leave false steps in formation energy against La and Lu, which keep it in the valence. We haven't measured them in PBEsol. A frozen 4f shell overstates the lanthanides' contraction. In our r²SCAN tests against measured cells, insulators' volumes were typically 2% too large with Pr or Nd and 1 to 2% too small with Dy to Tm, against 0.5% too large with Y, La or Lu."], "structure": {"cell": {"a": 5.345, "c": 12.944}, "sites": [["Pr", "6a", 0, 0, 0.25], ["Al", "6b", 0, 0, 0], ["O", "18e", 0.455, 0, 0.25]], "relaxed_in": "PBEsol", "starting_structure": "a calculated one from the Materials Project", "before_relaxation": {"space_group": "R-3c", "cell": {"a": 5.348, "c": 12.972}, "sites": [["Pr", "6a", 0, 0, 0.25], ["Al", "6b", 0, 0, 0], ["O", "18e", 0.4575, 0, 0.25]]}}, "values": {"volume_Å3_per_atom": 10.68, "density_g_per_cm3": 6.72, "formation_energy_eV_per_atom": -3.327, "band_gap_eV": 4.03, "least_direct_gap_eV": 4.05, "magnetic_order_without_4f_moments": "none"}, "notes_on_the_results": {"notes": ["Relaxed PrAlO₃: space group R-3c, 10 atoms in the primitive cell, 10.68 Å³ per atom, 6.72 g/cm³", "Neighbours: Pr has 12 O (3 at 2.43, 6 at 2.66 and 3 at 2.91 Å) [PrO₁₂ cuboctahedron]. Al has 6 O at 1.90 Å [AlO₆ octahedron]. O has 2 Al at 1.90 Å (165° apart) and 4 Pr (1 at 2.43, 2 at 2.66 and 1 at 2.91 Å). The shortest Pr–Al distance is 3.24 Å, Pr–Pr 3.77 Å and Al–Al 3.77 Å.", "Formation energy: −3.327 eV per atom, from double hcp Pr (space group P6_3/mmc), fcc Al (space group Fm-3m) and O₂ molecules.", "Magnetism: no moments survive from a start with parallel spins. Pr's 4f moment is left out, since its 4f electrons are held in the core.", "Band gap (PBEsol): 4.03 eV, indirect, from the zone-boundary point k = (0, 0.5, 1) to Γ. The least direct gap is 4.05 eV, at Γ. Here k is in the reciprocal axes of the conventional cell."]}, "run_times": {"this_calculation": ["Our DFT code, PBEsol single point, 2 runs (10 atoms): 2 s (108 k-points, spin-polarised) and 2 s (7×7×7 k-mesh) on 4 vCPUs (AMD EPYC).", "Our DFT code, PBEsol relaxation (10 atoms, 108 k-points, 5 steps): 4 s on 4 vCPUs (AMD EPYC).", "Our DFT code, PBEsol single point with band energies, 2 runs (10 atoms, 108 k-points): 1 s (bands at 16 k-points) and 3 s (bands at 66 k-points) on 4 vCPUs (AMD EPYC).", "Together these used 48 vCPU-seconds."]}}